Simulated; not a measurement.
{"material": "amorphous Si₅₉Al₂₅Ti₁₆ oxide", "family": "silicate glasses and oxynitrides", "design": {"base": "Si", "second": "Al", "second_percent": 25, "third": "Ti", "third_percent": 16, "fourth": null, "fourth_percent": 0, "nitrogen": 0}, "nominal_atomic_percent": {"Al": 8.7, "O": 65.22, "Si": 20.52, "Ti": 5.57}, "method": "One cell of this glass, which learned potentials quenched from the melt and DFT then relaxed. One cell's values scatter about the glass's. Springs kept the hot anions from pairing. So fast a quench leaves more disorder than a real glass has, and the composition may really crystallise or unmix. VASP then calculated the cells in r²SCAN+rVV10 at one k-point, without spin. A cell counts as relaxed if no force is over 0.15 eV/Å. A learned potential proposes how the ions follow a strain or a field, and directions in which it slides are pinned. That can leave one cell's modulus a fifth too high. The moduli are Voigt's averages, an upper bound. Neighbours are counted within 1.32 times the cation's usual distance to its three nearest anions, and their means are over the cations. The mean bond length averages each kind of bond's median. The formation energy is from the elements' crystals and molecules, whose runs had their own cutoff and k-meshes, with no correction. The electrons' responses are plain r²SCAN's. The spectrum is of independent electrons on a finer mesh, with the empty bands raised by HSE06's shift. Tauc's line is fitted where α is 30,000 to 200,000 per cm, and no gap is given where it ends well below the cells' lowest transitions. The index is at 633 nm, from ε∞ in a finite field, with that spectrum's dispersion.", "check_against_measurements": {"summary": "Against measurements on dense films and bulk glasses of oxides and oxynitrides, this method's mean error, and its root-mean-square error in a change, were: density 1% low and 5% (45 cases); Young's modulus 18% low and 21% (29 cases); index 1% high and 3% (34 cases); dielectric constant κ 3% low and 37% (76 cases); Tauc gap 13% low and 23% (31 cases, and 1 with no value). Over amorphous materials of all sorts, they were 1% high and 2% for 50 bond lengths, and 1% high and 13% for 53 coordination numbers. No formation energy or thermal conductivity was compared.", "properties": {"density": {"bar": "met", "least_change_taken_as_resolved": "12%"}, "Young's modulus": {"bar": "missed, with an error in a change of 21% (23% among films), against a bar of 11% and 64% for predicting no change", "least_change_taken_as_resolved": "26%"}, "refractive index": {"bar": "missed, with an error in a change of 4.1% among films, against a bar of 3.5% and 19% for predicting no change", "least_change_taken_as_resolved": "7%"}, "dielectric constant κ": {"bar": "missed, with an error in a change of 37% (45% among films), against a bar of 15% and 90% for predicting no change", "least_change_taken_as_resolved": "45%"}, "Tauc gap": {"bar": "missed, with an error in a change of 23%, against a bar of 9% and 39% for predicting no change", "least_change_taken_as_resolved": "26%"}, "mean bond length": {"bar": "missed, with an error in a change of 2.7% among films, against a bar of 2% and 22% for predicting no change", "least_change_taken_as_resolved": "4%"}, "mean coordination number": {"bar": "missed, with an error in a change of 13% (15% among films), against a bar of 10% and 69% for predicting no change", "least_change_taken_as_resolved": "17%"}}}, "atoms_in_the_cell": {"Al": 8, "O": 66, "Si": 21, "Ti": 6}, "density_g_per_cm3": 2.478, "youngs_modulus_gpa": 77.476, "mean_coordination": 4.229, "mean_bond_length_angstrom": 1.716, "formation_energy_ev_per_atom": -3.056, "bulk_modulus_gpa": 45.436, "shear_modulus_gpa": 31.862, "failures": [], "structure_from_the_learned_potential": {"cubic_cell_side_angstrom": 11.313, "positions_angstrom": {"Al": [[2.887, 5.447, 7.754], [9.0, 4.121, 4.377], [0.352, 4.819, 2.868], [1.212, 7.791, 8.398], [2.409, 7.464, 10.918], [10.517, 9.944, 4.411], [0.499, 9.38, 0.004], [7.258, 7.814, 2.591]], "O": [[8.984, 6.36, 8.991], [5.414, 2.03, 4.436], [3.587, 3.834, 5.435], [6.429, 8.247, 1.14], [0.85, 10.962, 0.541], [6.353, 10.275, 5.866], [4.502, 0.7, 7.064], [3.968, 5.969, 3.949], [6.54, 5.217, 6.217], [8.924, 7.61, 2.382], [1.353, 8.56, 9.969], [2.545, 6.083, 6.074], [10.946, 10.59, 8.524], [0.606, 10.688, 5.103], [11.165, 6.425, 2.856], [7.978, 7.416, 6.742], [2.256, 8.156, 3.894], [7.999, 2.472, 10.539], [8.926, 0.149, 9.784], [8.959, 5.988, 4.487], [10.727, 1.605, 7.139], [7.174, 10.82, 3.303], [2.676, 1.189, 5.033], [2.189, 10.476, 2.715], [1.917, 5.92, 0.102], [1.888, 3.493, 10.629], [2.802, 6.959, 8.739], [7.427, 3.695, 3.9], [10.199, 9.277, 10.726], [4.05, 8.709, 2.011], [1.461, 8.483, 6.819], [5.165, 4.016, 2.675], [6.14, 1.528, 9.087], [9.465, 3.526, 5.869], [6.791, 4.126, 8.767], [9.105, 1.424, 2.87], [4.853, 9.582, 8.552], [10.936, 5.12, 10.442], [10.211, 4.06, 8.263], [4.728, 6.253, 1.4], [7.225, 8.444, 4.317], [0.935, 1.647, 9.173], [0.453, 3.993, 1.334], [10.269, 3.803, 3.254], [10.112, 1.755, 0.392], [6.584, 1.835, 2.195], [0.156, 6.453, 8.227], [1.683, 8.402, 1.105], [2.173, 3.912, 8.078], [6.522, 7.437, 8.854], [10.383, 8.221, 4.611], [3.547, 2.004, 9.219], [10.839, 10.252, 2.704], [8.693, 9.052, 8.63], [4.441, 8.102, 6.659], [0.646, 1.36, 2.578], [4.654, 5.538, 8.0], [6.451, 6.354, 3.363], [8.979, 10.44, 5.131], [8.345, 2.251, 7.873], [1.719, 0.205, 7.26], [1.654, 4.608, 3.929], [3.222, 10.063, 5.661], [7.984, 0.221, 0.834], [4.188, 7.857, 10.779], [5.103, 3.049, 7.242]], "Si": [[1.961, 11.195, 5.691], [0.366, 0.651, 8.031], [0.959, 4.653, 11.253], [2.506, 8.917, 2.463], [4.797, 1.753, 8.275], [0.775, 11.107, 2.142], [7.51, 10.051, 4.711], [2.87, 5.1, 4.765], [5.832, 4.546, 7.526], [8.102, 7.572, 8.381], [9.943, 7.156, 3.532], [8.774, 1.124, 11.057], [10.397, 5.505, 8.962], [9.722, 2.873, 7.267], [5.087, 5.613, 2.833], [7.364, 2.615, 9.08], [2.096, 2.769, 9.23], [6.189, 2.925, 3.299], [4.91, 7.817, 0.96], [9.678, 10.068, 9.446], [7.739, 0.705, 2.355]], "Ti": [[4.819, 10.047, 6.757], [10.535, 2.298, 2.066], [4.755, 7.778, 8.648], [2.7, 8.094, 5.668], [7.371, 6.608, 5.291], [4.1, 2.135, 5.589]]}}, "structure_relaxed_by_dft": {"cubic_cell_side_angstrom": 11.292, "positions_angstrom": {"Al": [[2.866, 5.442, 7.756], [8.976, 4.12, 4.373], [0.355, 4.811, 2.877], [1.189, 7.787, 8.376], [2.404, 7.452, 10.859], [10.499, 9.927, 4.407], [0.501, 9.366, 0.006], [7.251, 7.803, 2.57]], "O": [[8.964, 6.341, 8.969], [5.424, 1.997, 4.427], [3.625, 3.844, 5.418], [6.421, 8.233, 1.123], [0.862, 10.951, 0.535], [6.34, 10.243, 5.862], [4.491, 0.694, 7.044], [3.956, 5.981, 3.936], [6.516, 5.21, 6.199], [8.922, 7.622, 2.382], [1.335, 8.561, 9.941], [2.55, 6.08, 6.079], [10.935, 10.547, 8.507], [0.604, 10.682, 5.086], [11.155, 6.419, 2.849], [7.968, 7.407, 6.717], [2.236, 8.136, 3.882], [7.992, 2.477, 10.525], [8.93, 0.162, 9.756], [8.942, 5.98, 4.472], [10.707, 1.587, 7.12], [7.156, 10.793, 3.291], [2.673, 1.202, 5.016], [2.197, 10.46, 2.711], [1.911, 5.917, 0.095], [1.871, 3.484, 10.61], [2.781, 6.954, 8.744], [7.407, 3.695, 3.897], [10.169, 9.266, 10.732], [4.049, 8.683, 2.015], [1.45, 8.473, 6.801], [5.146, 4.005, 2.68], [6.128, 1.519, 9.078], [9.449, 3.525, 5.859], [6.779, 4.125, 8.748], [9.097, 1.407, 2.878], [4.82, 9.565, 8.538], [10.9, 5.105, 10.44], [10.196, 4.035, 8.258], [4.708, 6.235, 1.38], [7.208, 8.42, 4.305], [0.919, 1.631, 9.165], [0.471, 3.989, 1.35], [10.241, 3.808, 3.246], [10.111, 1.758, 0.4], [6.589, 1.841, 2.171], [0.161, 6.426, 8.218], [1.682, 8.389, 1.092], [2.155, 3.902, 8.061], [6.505, 7.421, 8.828], [10.377, 8.205, 4.623], [3.527, 1.988, 9.198], [10.827, 10.226, 2.697], [8.679, 9.03, 8.619], [4.43, 8.079, 6.648], [0.652, 1.364, 2.589], [4.632, 5.537, 7.99], [6.443, 6.344, 3.335], [8.963, 10.415, 5.121], [8.324, 2.239, 7.854], [1.726, 0.198, 7.246], [1.641, 4.606, 3.956], [3.219, 10.044, 5.642], [7.985, 0.213, 0.825], [4.178, 7.852, 10.745], [5.086, 3.039, 7.234]], "Si": [[1.965, 11.181, 5.671], [0.367, 0.635, 8.015], [0.954, 4.648, 11.242], [2.502, 8.896, 2.453], [4.784, 1.739, 8.265], [0.782, 11.091, 2.137], [7.491, 10.025, 4.703], [2.874, 5.102, 4.771], [5.81, 4.541, 7.511], [8.083, 7.554, 8.355], [9.935, 7.151, 3.532], [8.773, 1.13, 11.035], [10.371, 5.482, 8.953], [9.704, 2.856, 7.253], [5.072, 5.605, 2.819], [7.349, 2.613, 9.065], [2.078, 2.756, 9.213], [6.177, 2.912, 3.289], [4.902, 7.803, 0.946], [9.662, 10.045, 9.435], [7.731, 0.697, 2.345]], "Ti": [[4.8, 10.018, 6.75], [10.517, 2.295, 2.082], [4.738, 7.76, 8.636], [2.694, 8.085, 5.655], [7.351, 6.598, 5.27], [4.104, 2.132, 5.571]]}}, "run_times": ["melt and quench on the learned potential PET-MAD-S 1.6 (with VASP's single points, to correct its pressure), 6 runs (98 to 103 atoms): 3,105 to 7,749 s each on 4 vCPUs (AMD EPYC, Intel Xeon).", "r²SCAN+rVV10 relaxation in VASP, 6 runs (98 to 103 atoms): 294 to 569 s each on 16 vCPUs (AMD EPYC, Intel Xeon).", "r²SCAN response to a field in VASP, 4 runs (98 to 103 atoms): 1,105 to 1,925 s each on 16 vCPUs (AMD EPYC, Intel Xeon).", "r²SCAN response to a field in VASP (again, by damped steps, as the Born charges had missed their sum rule), 2 runs (98 to 101 atoms): 1,566 to 2,150 s each on 16 vCPUs (AMD EPYC).", "r²SCAN+rVV10 force constants in VASP, 4 runs (98 to 103 atoms): 648 to 805 s each on 16 vCPUs (AMD EPYC).", "r²SCAN+rVV10 elastic constants in VASP, 6 runs (98 to 103 atoms): 665 to 1,311 s each on 16 vCPUs (AMD EPYC, Intel Xeon).", "HSE06 levels in VASP, 4 runs (98 to 103 atoms): 157 to 231 s each on 16 vCPUs (AMD EPYC).", "r²SCAN optical spectrum in VASP, 4 runs (98 to 103 atoms): 392 to 929 s each on 16 vCPUs (AMD EPYC, Intel Xeon)."]}